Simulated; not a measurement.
{"formula": "Tl3MnIn3Cl8", "space_group": "R-3m", "property": "orbital make-up of the electronic states", "method": {"name": "r²SCAN+U+rVV10 (U = 1.7 eV on Mn), with Löwdin's projections of the states", "program": "our DFT code", "known_error": "In our tests on eleven compounds of Cr to Ni, VASP's U, which acts on other orbitals than our DFT code's, gave the d states 1 to 9 points more of the valence edge, in one made the lowest empty state another band's, and moved the d states' centre up by up to 0.4 eV and the anion's p down by up to 0.6 in the five where those were compared, while another choice of orbitals often changes a share by 10 to 60% of itself."}, "notes": ["Our DFT code projects the states on free atoms' orbitals, made orthogonal by Löwdin's method, and our own script averages over energy, so counts and shares are approximate.", "A shell's centre is the mean energy of the middle 80% of its filled states, over all its element's atoms, and its marks are the means around their 10% and 90% points. Its count includes its share of the bonds, so a formally empty shell has one too.", "Energies are from the valence-band top, and states are counted down to −12 eV, or −17 for Tl 6s, Tl 6p, In 5s, In 5p and Cl 3p. A shell may have gaps between its marks, so its centre is a mean and needn't be a level. Weight in a distant band can pull a mark far out, and the centre too.", "The U lowers the filled states of the shell that it acts on and raises the empty ones, so these figures depend on its size.", "The shares of the highest filled and the lowest empty state are means over any states that are degenerate with them. Those within 0.3 eV can differ, since a flatter band nearby can outweigh that state.", "The rest of the states lies in shells that aren't named, such as most elements' outer s, or in no orbital, as between the atoms. Most metals' empty p shells aren't projected on, so their neighbours' counts and shares take in part of that weight.", "These states are calculated without spin–orbit coupling, which would split In 5p and Tl 6p.", "The remaining notes are on the crystal's structure and ground state.", "In our tests on five chlorides and bromides, the gap in r²SCAN with a U was up to 1.5 eV too narrow.", "With spin–orbit coupling a gap in r²SCAN+U+rVV10 is usually too narrow, so it needn't be nearer the real one than the gap without.", "r²SCAN+U+rVV10 can choose the wrong magnetic order, or give one to a crystal that really has none."], "caution": "The crystal's structure or ground state is in some doubt; see the notes after the results.", "structure": {"cell": {"a": 8.847, "c": 21.699}, "sites": [["Tl", "9d", 0.5, 0, 0.5], ["Mn", "3a", 0, 0, 0], ["In", "9e", 0.5, 0, 0], ["Cl", "6c", 0, 0, 0.251], ["Cl", "18h", 0.1376, 0.8624, 0.0681]], "relaxed_in": "r²SCAN+U+rVV10 (U = 1.7 eV on Mn)", "starting_structure": "a calculated one from the Alexandria database"}, "values": {"filled_shells": {"Tl 6s": {"electrons_per_atom": 1.9, "centre_eV": -4.1, "lower_mark_eV": -5.5, "upper_mark_eV": -1.3}, "Tl 6p": {"electrons_per_atom": 0.8, "centre_eV": null, "lower_mark_eV": null, "upper_mark_eV": -1.6}, "Mn 3d": {"electrons_per_atom": 5.2, "centre_eV": -3.53, "lower_mark_eV": -4.6, "upper_mark_eV": -1.4}, "In 5s": {"electrons_per_atom": 1.9, "centre_eV": -2.31, "lower_mark_eV": -4.8, "upper_mark_eV": -0.4}, "In 5p": {"electrons_per_atom": 0.8, "centre_eV": null, "lower_mark_eV": null, "upper_mark_eV": -2.1}, "Cl 3p": {"electrons_per_atom": 5.5, "centre_eV": -3.0, "lower_mark_eV": -4.6, "upper_mark_eV": -1.3}}, "shares_within_0.3_eV_of_the_valence_band_top_percent": {"Cl 3p": 46, "In 5s": 41, "Tl 6s": 9, "Tl 6p": 1, "Mn 3d": 1, "the rest": 1}, "shares_within_0.3_eV_of_the_conduction_band_bottom_percent": {"In 5p": 41, "Tl 6p": 41, "Cl 3p": 2, "In 5s": 1, "Tl 6s": 1, "the rest": 14}, "shares_of_the_highest_filled_state_percent": {"Cl 3p": 47, "In 5s": 39, "Tl 6s": 11, "Mn 3d": 2, "the rest": 1}, "shares_of_the_lowest_empty_state_percent": {"In 5p": 42, "Tl 6p": 42, "the rest": 15}, "other_spins_edge_below_the_valence_band_top_eV": 0.13, "other_spins_edge_above_the_conduction_band_bottom_eV": 0.01, "top_and_bottom_have_opposite_spins": false}, "ground_state": {"method": "r²SCAN+U+rVV10", "program": "our DFT code", "energy_above_hull_meV_per_atom": 88, "magnetic_order": "ferromagnetic", "kind_of_order_is_decided_in_this_method": false}, "notes_on_the_results": {"notes": ["Part of Tl 6p lies far down, among the s bands, which pull its lower mark down to −15.2 eV, and can pull its centre too, which comes out at −5.36 eV, so neither is given as a value.", "Part of In 5p lies far down, among the s bands, which pull its lower mark down to −15.2 eV, and can pull its centre too, which comes out at −5.23 eV, so neither is given as a value.", "The remaining notes are on the crystal's structure and ground state.", "The magnetic order is undecided, since the lowest states are too close to rank with confidence. The spins lie 8.8 Å or more apart and hardly couple, so they would be paramagnetic at all but the lowest temperatures.", "The gap depends on the order: in r²SCAN+U+rVV10 and on the same k-points, another state, with opposed spins and no net moment, has a gap that is 0.06 eV wider."]}, "run_times": {"this_property": ["Our DFT code, r²SCAN+U+rVV10 single point with density of states (15 atoms, 4×4×4 k-mesh, 8×8×8 k-mesh for the density of states, spin-polarised): 90 s on 16 vCPUs (Intel Xeon)."]}}